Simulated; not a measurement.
{"formula": "Na3Pa3UN8", "space_group": "R-3m", "property": "spin–orbit splittings at the band edges", "method": {"name": "r²SCAN with spin–orbit coupling", "program": "dft", "known_error": "In our tests on 11 semiconductors with no atom heavier than tellurium, r²SCAN's split-off energies were typically 5% under the measured ones (in Carrier and Wei, arXiv:cond-mat/0403409), while its gaps are usually too narrow, and its spin splittings have had only one test against measurement (Sakano et al., arXiv:1205.3005)."}, "notes": ["The bands, and so the gap, were made self-consistent with spin–orbit coupling, with no atom moved.", "The crystal has an inversion, which with time reversal keeps every level twofold, so no band's spins are split.", "Coordinates of k are in the reciprocal axes of the conventional cell.", "The remaining notes are on the crystal's structure and ground state.", "Few compounds of Pa have been made, so a missing competing phase is likelier than usual.", "One of its competing phases is an azide, and r²SCAN makes azides too stable beside N₂. So an azide can seem stable though the real one would release energy by giving off N₂.", "In our tests against measurement, r²SCAN bound U₂N₃ too strongly, by 0.12 to 0.15 eV per atom, though it had UN's formation energy right.", "The gap in r²SCAN is typically 20 to 30% too narrow, by our tests.", "With spin–orbit coupling a gap in r²SCAN is usually too narrow, so it needn't be nearer the real one than the gap without."], "values": {"r²SCAN_gap_without_the_coupling_eV": 1.89, "r²SCAN_gap_with_the_coupling_eV": 1.4, "valence_top_at": "zone-boundary point k = (0, 0, 1.5)", "conduction_bottom_at": "zone-boundary point k = (0, 0, 1.5)", "valence_spin_splitting_meV": 0, "valence_spin_splitting_coefficient_α_eV_Å": 0, "conduction_spin_splitting_meV": 0, "conduction_spin_splitting_coefficient_α_eV_Å": 0}, "structure": {"cell": {"a": 7.101, "c": 16.847}, "sites": [["Na", "9d", 0.5, 0, 0.5], ["Pa", "9e", 0.5, 0, 0], ["U", "3a", 0, 0, 0], ["N", "6c", 0, 0, 0.2718], ["N", "18h", 0.1598, 0.8402, 0.0577]], "relaxed_in": "r²SCAN", "starting_structure": "a calculated one from the Alexandria database"}, "ground_state": {"method": "r²SCAN", "program": "dft", "energy_above_hull_meV_per_atom": 60, "magnetic_order": "none"}, "notes_on_the_results": {"notes": ["Without the coupling, neither edge is a threefold level that lies clear of the other bands, so no split-off energy is given."]}, "run_times": {"this_property": ["r²SCAN+SOC single point with band energies (15 atoms, 50 k-points, with a search for the band edges over many further k-points): 14 s on 16 vCPUs (Intel Xeon)."]}}